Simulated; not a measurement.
{"series": "Monolayers with Ga on the site of a cation", "what_changes": "the host", "about": "These values are gathered from the members' own records, and the series may have further members that aren't given here. A pair of members is compared in the methods that have both. The methods disagree on it if two put it in opposite orders, each by more than any stated margin, and it's otherwise too close to tell if one is within that margin. Signs are counted likewise. A percentage is null where the mean size is within the margin. Agreement between methods doesn't show that they're right.", "quantities": [{"quantity": "the neutral defect's formation energy, with every element from its own phase, in eV", "methods_and_checks": ["Plane-wave DFT, of single defects or pairs in free-standing monolayers, in cells of 72 to 252 sites at Γ, with no spin–orbit coupling. Each charge's lowest shape and spin was searched for, and charged cells are corrected to a lone defect. HSE06, r²SCAN+rVV10 and rev-vdW-DF2 are relaxed on their own lattices. The screened hybrid, whose exact exchange follows the sheet's screening, is a single point on HSE06's structure. X_Y is X on a site of Y, v a vacancy, ad an adatom and i an interstitial. The levels missed their lab check, by about 15% of the gap against 12 that were measured on substrates, and ordered those no better than chance. HSE06's type of doping was right in 24 of 26 cases. No formation energy was checked against a measurement."], "members": [{"member": "Ga_Mo in MoS₂", "HSE06": 5.06, "r²SCAN+rVV10": 4.75, "rev-vdW-DF2": 4.91}, {"member": "Ga_W in WS₂", "HSE06": 4.94, "r²SCAN+rVV10": 4.61, "rev-vdW-DF2": 4.75}, {"member": "Ga_W in WSe₂", "HSE06": 3.89, "r²SCAN+rVV10": 3.6, "rev-vdW-DF2": 3.71}, {"member": "Ga_Mo in MoSe₂", "HSE06": 4.14, "r²SCAN+rVV10": 3.9, "rev-vdW-DF2": 4.02}, {"member": "Ga_Mo in MoTe₂", "note": "At the charge 0, r²SCAN+rVV10 has another shape or spin than HSE06, and rev-vdW-DF2 starts from that.", "HSE06": 3.04, "r²SCAN+rVV10": 2.86, "rev-vdW-DF2": 2.93}, {"member": "Ga_B in h-BN", "note": "The defect bends or strains the whole cell, so its energies depend on the cell's size, and a substrate would change them.", "HSE06": 4.32, "r²SCAN+rVV10": 4.28, "rev-vdW-DF2": 4.25}, {"member": "Ga_In in InSe", "HSE06": -0.04, "r²SCAN+rVV10": 0.03, "rev-vdW-DF2": -0.09}, {"member": "Ga_Hf in HfS₂", "note": "The defect overlaps its images, so this value depends on the cell's size. In r²SCAN+rVV10 it moves by +0.20 eV from Γ to the zone's boundary. In r²SCAN+rVV10 and rev-vdW-DF2 a carrier spreads over the cell, unlike in HSE06. At the charge 0, r²SCAN+rVV10 has another shape or spin than HSE06, and rev-vdW-DF2 starts from that.", "HSE06": 5.33, "r²SCAN+rVV10": 5.12, "rev-vdW-DF2": 4.63}, {"member": "Ga_Pt in PtSe₂", "note": "Its reservoir is a metal that HSE06 suits poorly. The defect overlaps its images, so this value depends on the cell's size. In r²SCAN+rVV10 it moves by +0.13 eV from Γ to the zone's boundary.", "HSE06": 0.73, "r²SCAN+rVV10": 0.35, "rev-vdW-DF2": 0.32}, {"member": "Ga_Sn in SnS₂", "note": "At the charge 0, r²SCAN+rVV10 has another shape or spin than HSE06, and rev-vdW-DF2 starts from that.", "HSE06": 1.11, "r²SCAN+rVV10": 1.17, "rev-vdW-DF2": 1.0}, {"member": "Ga_Sn in SnSe₂", "note": "In rev-vdW-DF2 a carrier spreads over the cell, unlike in HSE06. At the charge 0, r²SCAN+rVV10 has another shape or spin than HSE06, and rev-vdW-DF2 starts from that.", "HSE06": 0.85, "r²SCAN+rVV10": 0.88, "rev-vdW-DF2": 0.7}, {"member": "Ga_Si in MoSi₂N₄", "note": "A carrier spreads over the cell, so this value depends on the cell's size. In r²SCAN+rVV10 it moves by +0.10 eV from Γ to the zone's boundary.", "HSE06": 2.7, "r²SCAN+rVV10": 2.37, "rev-vdW-DF2": 2.34}, {"member": "Ga_Si in WSi₂N₄", "note": "A carrier spreads over the cell, so this value depends on the cell's size. In r²SCAN+rVV10 it moves by +0.12 eV from Γ to the zone's boundary.", "HSE06": 2.37, "r²SCAN+rVV10": 2.12, "rev-vdW-DF2": 2.1}, {"member": "Ga_Sn in SnS", "HSE06": 0.47, "r²SCAN+rVV10": 0.53, "rev-vdW-DF2": 0.64}, {"member": "Ga_Sn in SnSe", "HSE06": 0.47, "r²SCAN+rVV10": 0.52, "rev-vdW-DF2": 0.54}, {"member": "Ga_Ge in GeS", "HSE06": 0.1, "r²SCAN+rVV10": 0.08, "rev-vdW-DF2": 0.27}, {"member": "Ga_Ge in GeSe", "HSE06": 0.04, "r²SCAN+rVV10": 0.02, "rev-vdW-DF2": 0.1}, {"member": "Ga_Bi in BiOCl", "note": "At the charge 0 the same atoms were 0.2 eV lower as another defect, in HSE06, which isn't counted.", "HSE06": -0.19, "r²SCAN+rVV10": 0.09, "rev-vdW-DF2": 0.27}], "agreement": {"margin": 0.1, "all methods": {"on_each_member's_sign": {"agree": 14, "disagree": 1, "too_close_to_tell": 3}, "on_each_pair's_order": {"agree": 139, "disagree": 6, "too_close_to_tell": 8}}, "r²SCAN+rVV10 against HSE06": {"on_each_member's_sign": {"agree": 14, "disagree": 0, "too_close_to_tell": 4}, "on_each_pair's_order": {"agree": 144, "disagree": 2, "too_close_to_tell": 7}, "mean_difference": -0.114, "mean_absolute_difference_as_percent_of_the_mean_size": 7.9, "mean_absolute_difference_in_changes_between_members_as_percent_of_their_mean_size": 9.3}, "rev-vdW-DF2 against HSE06": {"on_each_member's_sign": {"agree": 14, "disagree": 1, "too_close_to_tell": 3}, "on_each_pair's_order": {"agree": 140, "disagree": 6, "too_close_to_tell": 7}, "mean_difference": -0.108, "mean_absolute_difference_as_percent_of_the_mean_size": 9.6, "mean_absolute_difference_in_changes_between_members_as_percent_of_their_mean_size": 12.0}}}, {"quantity": "the (+1/0) level, in eV above the middle of each method's own gap", "methods_and_checks": ["Plane-wave DFT, of single defects or pairs in free-standing monolayers, in cells of 72 to 252 sites at Γ, with no spin–orbit coupling. Each charge's lowest shape and spin was searched for, and charged cells are corrected to a lone defect. HSE06, r²SCAN+rVV10 and rev-vdW-DF2 are relaxed on their own lattices. The screened hybrid, whose exact exchange follows the sheet's screening, is a single point on HSE06's structure. X_Y is X on a site of Y, v a vacancy, ad an adatom and i an interstitial. The levels missed their lab check, by about 15% of the gap against 12 that were measured on substrates, and ordered those no better than chance. HSE06's type of doping was right in 24 of 26 cases. No formation energy was checked against a measurement."], "members": [{"member": "Ga_Mo in MoS₂", "note": "HSE06's gap is 2.22 eV.", "HSE06": -1.01, "screened hybrid": -0.96, "r²SCAN+rVV10": -0.94, "rev-vdW-DF2": -0.87}, {"member": "Ga_W in WS₂", "note": "HSE06's gap is 2.36 eV.", "HSE06": -1.09, "screened hybrid": -1.06, "r²SCAN+rVV10": -1.02, "rev-vdW-DF2": -0.97}, {"member": "Ga_W in WSe₂", "note": "HSE06's gap is 2.08 eV.", "HSE06": -1.02, "screened hybrid": -0.98, "r²SCAN+rVV10": -0.93, "rev-vdW-DF2": -0.85}, {"member": "Ga_Mo in MoSe₂", "note": "HSE06's gap is 1.98 eV.", "HSE06": -0.97, "screened hybrid": -0.92, "r²SCAN+rVV10": -0.88, "rev-vdW-DF2": -0.81}, {"member": "Ga_Mo in MoTe₂", "note": "HSE06's gap is 1.57 eV. At the charge 0, r²SCAN+rVV10 has another shape or spin than HSE06, and rev-vdW-DF2 starts from that.", "HSE06": -0.54, "screened hybrid": -0.6, "r²SCAN+rVV10": -0.57}, {"member": "Ga_B in h-BN", "note": "No such level was found in or near the gap."}, {"member": "Ga_In in InSe", "note": "HSE06's gap is 2.27 eV. In HSE06 and the screened hybrid the perfect sheet's own level for trapped holes is deeper than this one or within 0.2 eV of it, so in this step the defect holds them little better, if at all.", "HSE06": -1.33, "screened hybrid": -1.35, "r²SCAN+rVV10": -1.29, "rev-vdW-DF2": -1.0}, {"member": "Ga_Hf in HfS₂", "note": "HSE06's gap is 2.18 eV. In r²SCAN+rVV10, rev-vdW-DF2 and r²SCAN+rVV10 with spin–orbit coupling a carrier spreads over the cell, unlike in HSE06. At the charge 0, r²SCAN+rVV10 has another shape or spin than HSE06, and rev-vdW-DF2 starts from that. In HSE06 the charge 0 is never the lowest (negative U).", "HSE06": -0.17, "screened hybrid": -0.32, "r²SCAN+rVV10": -0.63, "rev-vdW-DF2": -0.71}, {"member": "Ga_Pt in PtSe₂", "note": "HSE06's gap is 1.98 eV. At the charge +1, r²SCAN+rVV10 has another shape or spin than HSE06, and rev-vdW-DF2 starts from that.", "HSE06": -1.14, "screened hybrid": -1.09, "r²SCAN+rVV10": -1.06, "rev-vdW-DF2": -0.93}, {"member": "Ga_Sn in SnS₂", "note": "HSE06's gap is 2.52 eV. At the charge 0, r²SCAN+rVV10 has another shape or spin than HSE06, and rev-vdW-DF2 starts from that. In HSE06 the charge 0 is never the lowest (negative U).", "HSE06": 0.23, "screened hybrid": 0.06, "r²SCAN+rVV10": -0.13}, {"member": "Ga_Sn in SnSe₂", "note": "HSE06's gap is 1.52 eV. At the charge +1, r²SCAN+rVV10 has another shape or spin than HSE06, and rev-vdW-DF2 starts from that. At the charge 0, r²SCAN+rVV10 has another shape or spin than HSE06, and rev-vdW-DF2 starts from that. In HSE06 the charge 0 is never the lowest (negative U).", "HSE06": 0.31, "screened hybrid": 0.15, "r²SCAN+rVV10": -0.03}, {"member": "Ga_Si in MoSi₂N₄", "note": "No such level was found in or near the gap."}, {"member": "Ga_Si in WSi₂N₄", "note": "No such level was found in or near the gap."}, {"member": "Ga_Sn in SnS", "note": "HSE06's gap is 2.23 eV. In HSE06 the charge 0 is never the lowest (negative U).", "HSE06": 0.23, "screened hybrid": 0.08, "r²SCAN+rVV10": 0.03, "rev-vdW-DF2": 0.11}, {"member": "Ga_Sn in SnSe", "note": "HSE06's gap is 1.60 eV. In HSE06 the charge 0 is never the lowest (negative U).", "HSE06": 0.1, "screened hybrid": -0.01, "rev-vdW-DF2": -0.08}, {"member": "Ga_Ge in GeS", "note": "HSE06's gap is 2.46 eV.", "HSE06": -0.43, "screened hybrid": -0.56, "r²SCAN+rVV10": -0.6, "rev-vdW-DF2": -0.45}, {"member": "Ga_Ge in GeSe", "note": "HSE06's gap is 1.91 eV.", "HSE06": -0.44, "screened hybrid": -0.55, "r²SCAN+rVV10": -0.56, "rev-vdW-DF2": -0.56}, {"member": "Ga_Bi in BiOCl", "note": "No such level was found in or near the gap, though a (+2/0) level was."}]}, {"quantity": "the (0/-1) level, in eV above the middle of each method's own gap", "methods_and_checks": ["Plane-wave DFT, of single defects or pairs in free-standing monolayers, in cells of 72 to 252 sites at Γ, with no spin–orbit coupling. Each charge's lowest shape and spin was searched for, and charged cells are corrected to a lone defect. HSE06, r²SCAN+rVV10 and rev-vdW-DF2 are relaxed on their own lattices. The screened hybrid, whose exact exchange follows the sheet's screening, is a single point on HSE06's structure. X_Y is X on a site of Y, v a vacancy, ad an adatom and i an interstitial. The levels missed their lab check, by about 15% of the gap against 12 that were measured on substrates, and ordered those no better than chance. HSE06's type of doping was right in 24 of 26 cases. No formation energy was checked against a measurement."], "members": [{"member": "Ga_Mo in MoS₂", "note": "HSE06's gap is 2.22 eV.", "HSE06": 0.22, "screened hybrid": 0.24, "r²SCAN+rVV10": 0.21, "rev-vdW-DF2": 0.15}, {"member": "Ga_W in WS₂", "note": "HSE06's gap is 2.36 eV.", "HSE06": 0.15, "screened hybrid": 0.17, "r²SCAN+rVV10": 0.17, "rev-vdW-DF2": 0.1}, {"member": "Ga_W in WSe₂", "note": "HSE06's gap is 2.08 eV.", "HSE06": 0.12, "screened hybrid": 0.15, "r²SCAN+rVV10": 0.15}, {"member": "Ga_Mo in MoSe₂", "note": "HSE06's gap is 1.98 eV. At the charge -1, r²SCAN+rVV10 has another shape or spin than HSE06, and rev-vdW-DF2 starts from that.", "HSE06": 0.17, "screened hybrid": 0.2, "r²SCAN+rVV10": 0.19, "rev-vdW-DF2": 0.11}, {"member": "Ga_Mo in MoTe₂", "note": "HSE06's gap is 1.57 eV. At the charge 0, r²SCAN+rVV10 has another shape or spin than HSE06, and rev-vdW-DF2 starts from that. At the charge -1, r²SCAN+rVV10 has another shape or spin than HSE06, and rev-vdW-DF2 starts from that.", "screened hybrid": 0.1, "r²SCAN+rVV10": 0.1}, {"member": "Ga_B in h-BN", "note": "HSE06's gap is 5.67 eV.", "HSE06": 1.59, "screened hybrid": 1.74, "r²SCAN+rVV10": 1.17, "rev-vdW-DF2": 1.34}, {"member": "Ga_In in InSe", "note": "No such level was found in or near the gap."}, {"member": "Ga_Hf in HfS₂", "note": "HSE06's gap is 2.18 eV. The defect overlaps its images, so this value depends on the cell's size. In r²SCAN+rVV10 it moves by -0.17 eV from Γ to the zone's boundary. In r²SCAN+rVV10, rev-vdW-DF2 and r²SCAN+rVV10 with spin–orbit coupling a carrier spreads over the cell, unlike in HSE06. At the charge 0, r²SCAN+rVV10 has another shape or spin than HSE06, and rev-vdW-DF2 starts from that. In HSE06 the charge 0 is never the lowest (negative U).", "HSE06": -0.7, "screened hybrid": -0.74, "r²SCAN+rVV10": -0.59, "rev-vdW-DF2": -0.39}, {"member": "Ga_Pt in PtSe₂", "note": "HSE06's gap is 1.98 eV.", "HSE06": -0.44, "screened hybrid": -0.37, "r²SCAN+rVV10": -0.34, "rev-vdW-DF2": -0.22}, {"member": "Ga_Sn in SnS₂", "note": "HSE06's gap is 2.52 eV. At the charge 0, r²SCAN+rVV10 has another shape or spin than HSE06, and rev-vdW-DF2 starts from that. In HSE06 the charge 0 is never the lowest (negative U).", "HSE06": -0.48, "screened hybrid": -0.49, "r²SCAN+rVV10": -0.47, "rev-vdW-DF2": -0.29}, {"member": "Ga_Sn in SnSe₂", "note": "HSE06's gap is 1.52 eV. In rev-vdW-DF2 a carrier spreads over the cell, unlike in HSE06. At the charge 0, r²SCAN+rVV10 has another shape or spin than HSE06, and rev-vdW-DF2 starts from that. In HSE06 the charge 0 is never the lowest (negative U).", "HSE06": -0.21, "screened hybrid": -0.23, "r²SCAN+rVV10": -0.17, "rev-vdW-DF2": 0.01}, {"member": "Ga_Si in MoSi₂N₄", "note": "HSE06's gap is 2.28 eV. A carrier spreads over the cell, so this is a shallow, band-like level whose depth is mostly set by the cell's size, above all in the screened hybrid. In r²SCAN+rVV10 it moves by -0.11 eV from Γ to the zone's boundary.", "HSE06": -0.68, "screened hybrid": -0.66, "r²SCAN+rVV10": -0.57, "rev-vdW-DF2": -0.5}, {"member": "Ga_Si in WSi₂N₄", "note": "HSE06's gap is 2.64 eV. A carrier spreads over the cell, so this is a shallow, band-like level whose depth is mostly set by the cell's size, above all in the screened hybrid. In r²SCAN+rVV10 it moves by -0.13 eV from Γ to the zone's boundary.", "HSE06": -0.86, "screened hybrid": -0.81, "r²SCAN+rVV10": -0.72, "rev-vdW-DF2": -0.65}, {"member": "Ga_Sn in SnS", "note": "HSE06's gap is 2.23 eV. In HSE06 the charge 0 is never the lowest (negative U).", "HSE06": 0.14, "screened hybrid": 0.17, "r²SCAN+rVV10": 0.08, "rev-vdW-DF2": -0.13}, {"member": "Ga_Sn in SnSe", "note": "HSE06's gap is 1.60 eV. In HSE06 the charge 0 is never the lowest (negative U).", "HSE06": -0.12, "screened hybrid": -0.07, "r²SCAN+rVV10": -0.08, "rev-vdW-DF2": -0.24}, {"member": "Ga_Ge in GeS", "note": "HSE06's gap is 2.46 eV.", "HSE06": 0.2, "screened hybrid": 0.25, "r²SCAN+rVV10": 0.22, "rev-vdW-DF2": 0.01}, {"member": "Ga_Ge in GeSe", "note": "HSE06's gap is 1.91 eV.", "HSE06": 0.02, "screened hybrid": 0.06, "r²SCAN+rVV10": 0.07, "rev-vdW-DF2": -0.16}, {"member": "Ga_Bi in BiOCl", "note": "HSE06's gap is 3.77 eV. At the charge 0 the same atoms were 0.2 eV lower as another defect, in HSE06, which isn't counted. In HSE06 the charge -1 is never the lowest (negative U).", "HSE06": 1.61, "screened hybrid": 1.57, "r²SCAN+rVV10": 1.33, "rev-vdW-DF2": 1.3}]}]}